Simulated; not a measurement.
{"formula": "C18H17ClFNOS", "space_group": "P2_1", "property": "orbital make-up of the electronic states", "method": {"name": "r²SCAN+rVV10, with Löwdin's projections of the states", "program": "our DFT code", "known_error": "In our tests on 61 crystals, our DFT code and VASP agreed within 0.05 eV on a centre and 1 point on a share nine times in ten, but another choice of orbitals often changes a share by 10 to 60% of itself, and typically moves a centre by 0.1 eV, or by 0.3 for an early metal's d and 0.7 for a metal's p."}, "notes": ["Our DFT code projects the states on free atoms' orbitals, made orthogonal by Löwdin's method, and our own script averages over energy, so counts and shares are approximate.", "A shell's centre is the mean energy of the middle 80% of its filled states, over all its element's atoms, and its marks are the means around their 10% and 90% points. Its count includes its share of the bonds, so a formally empty shell has one too.", "Energies are from the valence-band top, and states are counted down to −12 eV. A shell may have gaps between its marks, so its centre is a mean and needn't be a level. Weight in a distant band can pull a mark far out, and the centre too.", "The shares of the highest filled and the lowest empty state are means over any states that are degenerate with them. Those within 0.3 eV can differ, since a flatter band nearby can outweigh that state.", "The rest of the states lies in shells that aren't named, such as most elements' outer s, or in no orbital, as between the atoms.", "The remaining notes are on the crystal's structure and ground state.", "In a crystal of molecules, the gap in r²SCAN+rVV10 was typically 35 to 45% narrower than by G₀W₀ in our tests."], "caution": "Some of these results are doubtful; see the notes after them.", "structure": {"cell": {"a": 9.774, "b": 8.475, "c": 10.398, "beta": 111.17}, "sites": [["C", "2a", -0.006, 0, 0.2584], ["C", "2a", 0.0349, 0.8037, 0.4838], ["C", "2a", 0.1023, 0.3099, 0.6222], ["C", "2a", 0.1213, 0.4093, 0.7337], ["C", "2a", 0.1318, 0.9942, 0.3647], ["C", "2a", 0.1502, 0.8949, 0.478], ["C", "2a", 0.1645, 0.0925, 0.991], ["C", "2a", 0.1779, 1.0017, 0.8846], ["C", "2a", 0.2233, 0.6128, 0.2774], ["C", "2a", 0.2369, 0.4889, 0.3898], ["C", "2a", 0.2467, 0.1713, 0.2429], ["C", "2a", 0.2581, 0.0695, 0.127], ["C", "2a", 0.2864, 0.8881, 0.9156], ["C", "2a", 0.3727, 0.4065, 0.1776], ["C", "2a", 0.3732, 0.2909, 0.2913], ["C", "2a", 0.3692, 0.3868, 0.4125], ["C", "2a", 0.3687, 0.9564, 0.1558], ["C", "2a", 0.3828, 0.8659, 0.0504], ["H", "2a", 0.0243, 0.5738, 0.8312], ["H", "2a", 0.0524, 0.7262, 0.5714], ["H", "2a", 0.081, 0.1837, 0.9675], ["H", "2a", 0.1069, 1.0189, 0.778], ["H", "2a", 0.1252, 0.6844, 0.2587], ["H", "2a", 0.1926, 0.2392, 0.6168], ["H", "2a", 0.138, 0.416, 0.3586], ["H", "2a", 0.1444, 0.2382, 0.2022], ["H", "2a", 0.2272, 0.4167, 0.8169], ["H", "2a", 0.2567, 0.8895, 0.5608], ["H", "2a", 0.248, 0.5476, 0.4865], ["H", "2a", 0.3177, 0.6926, 0.3116], ["H", "2a", 0.3481, 0.0417, 0.4223], ["H", "2a", 0.3798, 0.3425, 0.0893], ["H", "2a", 0.4447, 0.9377, 0.2603], ["H", "2a", 0.4682, 0.484, 0.2164], ["H", "2a", 0.4778, 0.2266, 0.326], ["O", "2a", 0.4763, 0.392, 0.5194], ["N", "2a", 0.2487, 0.0868, 0.3649], ["S", "2a", 0.2081, 0.5243, 0.1146], ["Cl", "2a", 0.4794, 0.2269, 0.9152], ["F", "2a", 0.3001, 0.7984, 0.8144]], "relaxed_in": "r²SCAN+rVV10", "starting_structure": "a measured one from the Crystallography Open Database"}, "values": {"filled_shells": {"C 2p": {"electrons_per_atom": 2.8, "centre_eV": -5.45, "lower_mark_eV": -9.8, "upper_mark_eV": -1.7}, "H 1s": {"electrons_per_atom": 0.7, "centre_eV": -6.12, "lower_mark_eV": -10.3, "upper_mark_eV": -3.4}, "O 2p": {"electrons_per_atom": 4.6, "centre_eV": -4.46, "lower_mark_eV": -7.8, "upper_mark_eV": -1.2}, "N 2p": {"electrons_per_atom": 3.7, "centre_eV": -5.21, "lower_mark_eV": -9.9, "upper_mark_eV": -0.1}, "S 3p": {"electrons_per_atom": 4.0, "centre_eV": -2.56, "lower_mark_eV": -6.6, "upper_mark_eV": -0.5}, "Cl 3p": {"electrons_per_atom": 5.0, "centre_eV": -4.09, "lower_mark_eV": -7.4, "upper_mark_eV": -2.2}, "F 2p": {"electrons_per_atom": 5.2, "centre_eV": -6.76, "lower_mark_eV": -9.8, "upper_mark_eV": -4.1}}, "shares_within_0.3_eV_of_the_valence_band_top_percent": {"C 2p": 60, "N 2p": 34, "H 1s": 1, "S 3p": 1, "O 2p": 1, "the rest": 3}, "shares_within_0.3_eV_of_the_conduction_band_bottom_percent": {"C 2p": 63, "O 2p": 23, "H 1s": 5, "N 2p": 1, "the rest": 7}, "shares_of_the_highest_filled_state_percent": {"C 2p": 59, "N 2p": 34, "S 3p": 2, "O 2p": 1, "H 1s": 1, "the rest": 3}, "shares_of_the_lowest_empty_state_percent": {"C 2p": 63, "O 2p": 22, "H 1s": 6, "the rest": 8}}, "ground_state": {"method": "r²SCAN+rVV10", "program": "our DFT code", "energy_above_hull_meV_per_atom": 222, "magnetic_order": "none"}, "notes_on_the_results": {"notes": ["What a shell has below the lowest energy that is counted, as in the 2s bands of N, O and F, is left out, so its count can be short. That limit may run through a band here, so the marks and centres of H 1s may depend on it.", "The remaining notes are on the crystal's structure and ground state.", "Its volume ends 6% smaller than in the measured structure from which it began. The calculation leaves out thermal and zero-point expansion."]}, "run_times": {"this_property": ["Our DFT code, r²SCAN+rVV10 single point with density of states (80 atoms, 3×3×3 k-mesh, 252-point k-mesh for the density of states): 11 min on 16 vCPUs (Intel Xeon)."]}}